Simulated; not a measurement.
{"formula": "Y4Ir7Ga6", "space_group": "Im-3m", "property": "plasma frequency and Fermi velocity", "method": {"name": "r²SCAN", "program": "The DFT code and BoltzTraP2 26.3.1", "known_error": "In our tests on 28 metals, its plasma frequencies missed the measured ones by 13% in the median and were mostly too high, most of all in the magnets Fe and FeSn, at 1.7 and 2.6 times the measured."}, "notes": ["BoltzTraP2 interpolated the bands from 455 irreducible k-points. The sums over the Fermi surface are at 300 K, without spin–orbit coupling. The plasma frequency is Drude's, unscreened. All electrons are taken to have one mean free path λ, which isn't calculated. Correlations that make electrons heavier are left out."], "structure": {"cell": {"a": 8.366}, "sites": [["Y", "8c", 0.25, 0.25, 0.25], ["Ir", "2a", 0, 0, 0], ["Ir", "12d", 0.25, 0, 0.5], ["Ga", "12e", 0.3151, 0, 0]], "relaxed_in": "r²SCAN", "starting_structure": "a calculated one from the Alexandria database"}, "values": {"plasma_frequency_eV": 2.91, "rms_fermi_velocity_1e5_m_per_s": 3.42, "resistivity_times_mean_free_path_1e-16_ohm_m2": 22.5}, "ground_state": {"method": "r²SCAN", "program": "dft", "energy_above_hull_meV_per_atom": 8, "magnetic_order": "none"}, "notes_on_the_results": {"notes": ["On their own k-mesh, these sums have 0.48 states per eV and atom at the Fermi level."]}, "run_times": {"this_property": ["r²SCAN single point with band energies (17 atoms, 6×6×6 k-mesh, bands at 20 k-points): 21 s on 4 vCPUs (AMD EPYC).", "r²SCAN single point with band energies, 8 runs (17 atoms, 6×6×6 k-mesh): from 9 s (bands at 35 k-points) to 37 s (bands at 320 k-points) on 16 vCPUs (AMD EPYC), summing to 3.4 min.", "BoltzTraP2, band interpolation and Boltzmann transport, 5 runs (17 atoms, 8 bands): from 3 s (20 irreducible k-points) to 8 s (455 irreducible k-points) on 4 vCPUs (AMD EPYC), summing to 21 s.", "Together these used 57 vCPU-minutes."]}}